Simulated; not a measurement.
{"material": "amorphous Al₈₅La₁₀Ba₅ oxide", "family": "amorphous high-κ oxides", "design": {"base": "Al", "second": "La", "second_percent": 10, "third": "Ba", "third_percent": 5, "fourth": null, "fourth_percent": 0, "nitrogen": 0}, "nominal_atomic_percent": {"Al": 34.34, "Ba": 2.02, "La": 4.04, "O": 59.6}, "method": "One cell of this glass, which learned potentials quenched from the melt and DFT then relaxed. One cell's values scatter about the glass's. Springs kept the hot anions from pairing. So fast a quench leaves more disorder than a real glass has, and the composition may really crystallise or unmix. VASP then calculated the cells in r²SCAN+rVV10 at one k-point, without spin. A cell counts as relaxed if no force is over 0.15 eV/Å. A learned potential proposes how the ions follow a strain or a field, and directions in which it slides are pinned. That can leave one cell's modulus a fifth too high. The moduli are Voigt's averages, an upper bound. Neighbours are counted within 1.32 times the cation's usual distance to its three nearest anions, and their means are over the cations. The mean bond length averages each kind of bond's median. The formation energy is from the elements' crystals and molecules, whose runs had their own cutoff and k-meshes, with no correction. ε∞ and the Born charges are plain r²SCAN's. The spectrum is VASP's r²SCAN+U, with a U of 3 eV on La's 4f shell, in Dudarev's form. It is of independent electrons on a 2×2×2 mesh, with the empty bands raised by HSE06's shift from r²SCAN+U's levels. Tauc's line is fitted where α is 30,000 to 200,000 per cm, and no gap is given where it ends well below the cells' lowest transitions. The index is at 633 nm, from ε∞ in a finite field, with that spectrum's dispersion.", "check_against_measurements": {"summary": "Against measurements on dense films and bulk glasses of oxides and oxynitrides, this method's mean error, and its root-mean-square error in a change, were: density 1% low and 5% (45 cases); Young's modulus 18% low and 21% (29 cases); index 1% high and 3% (34 cases); dielectric constant κ 3% low and 37% (76 cases); Tauc gap 13% low and 23% (31 cases, and 1 with no value). Over amorphous materials of all sorts, they were 1% high and 2% for 50 bond lengths, and 1% high and 13% for 53 coordination numbers. No formation energy or thermal conductivity was compared. Those cases had no U on La, so the Tauc gap and the index with it haven't been compared with measurements.", "properties": {"density": {"bar": "met", "least_change_taken_as_resolved": "12%"}, "Young's modulus": {"bar": "missed, with an error in a change of 21% (23% among films), against a bar of 11% and 64% for predicting no change", "least_change_taken_as_resolved": "26%"}, "refractive index": {"bar": "missed, with an error in a change of 4.1% among films, against a bar of 3.5% and 19% for predicting no change", "least_change_taken_as_resolved": "7%"}, "dielectric constant κ": {"bar": "missed, with an error in a change of 37% (45% among films), against a bar of 15% and 90% for predicting no change", "least_change_taken_as_resolved": "57%"}, "Tauc gap": {"bar": "missed, with an error in a change of 23%, against a bar of 9% and 39% for predicting no change", "least_change_taken_as_resolved": "26%"}, "mean bond length": {"bar": "missed, with an error in a change of 2.7% among films, against a bar of 2% and 22% for predicting no change", "least_change_taken_as_resolved": "4%"}, "mean coordination number": {"bar": "missed, with an error in a change of 13% (15% among films), against a bar of 10% and 69% for predicting no change", "least_change_taken_as_resolved": "17%"}}}, "atoms_in_the_cell": {"Al": 34, "Ba": 2, "La": 4, "O": 59}, "density_g_per_cm3": 3.557, "youngs_modulus_gpa": 109.428, "mean_coordination": 4.65, "mean_bond_length_angstrom": 1.952, "formation_energy_ev_per_atom": -3.28, "static_dielectric_constant": 8.256, "refractive_index": 1.695, "tauc_gap_ev": 5.606, "bulk_modulus_gpa": 94.38, "shear_modulus_gpa": 41.87, "electronic_dielectric_constant": 2.823, "hse06_gap_between_levels_at_gamma_ev": 5.229, "failures": [], "structure_from_the_learned_potential": {"cubic_cell_side_angstrom": 10.783, "positions_angstrom": {"Al": [[2.359, 3.23, 3.219], [0.128, 3.206, 5.235], [1.514, 1.822, 0.905], [5.451, 4.997, 0.648], [8.563, 4.063, 8.268], [8.358, 3.959, 0.518], [3.36, 7.173, 6.959], [5.765, 7.357, 5.27], [0.987, 3.089, 9.16], [9.67, 9.082, 10.45], [1.927, 0.755, 5.074], [0.132, 8.087, 8.177], [9.596, 0.273, 1.638], [5.829, 0.074, 8.152], [7.701, 6.7, 10.142], [10.648, 0.823, 7.526], [5.055, 8.565, 10.286], [6.714, 2.543, 2.638], [3.15, 8.86, 4.535], [7.929, 3.108, 5.168], [5.323, 4.742, 3.321], [3.837, 4.171, 8.505], [6.306, 6.457, 7.948], [0.253, 5.616, 2.238], [0.789, 6.582, 5.171], [8.26, 1.199, 9.549], [9.993, 3.178, 2.435], [3.713, 1.95, 7.185], [9.384, 0.524, 4.804], [8.478, 9.704, 7.372], [5.183, 7.885, 2.385], [0.179, 9.204, 5.666], [3.795, 4.875, 5.473], [0.508, 5.129, 7.606]], "Ba": [[8.688, 8.125, 2.938], [4.737, 1.128, 0.538]], "La": [[2.137, 6.347, 10.098], [2.34, 10.233, 8.912], [5.964, 10.754, 4.827], [1.79, 9.008, 1.562]], "O": [[0.857, 4.061, 2.832], [6.874, 7.177, 6.526], [10.332, 9.466, 1.424], [3.704, 2.405, 8.886], [0.462, 9.898, 7.315], [10.333, 3.833, 8.304], [1.207, 6.683, 1.301], [2.527, 6.08, 5.804], [7.801, 1.369, 5.153], [0.354, 4.836, 5.884], [0.184, 6.387, 8.725], [3.283, 10.595, 4.475], [7.189, 5.265, 0.355], [2.803, 2.119, 2.033], [6.566, 1.042, 9.388], [5.767, 8.834, 1.067], [4.252, 8.229, 5.822], [2.261, 7.918, 8.023], [10.684, 7.539, 6.407], [9.169, 9.711, 5.699], [0.724, 1.409, 8.897], [10.617, 6.482, 3.686], [3.68, 4.167, 3.838], [0.587, 8.795, 9.871], [4.531, 5.983, 7.688], [9.174, 8.668, 8.622], [9.707, 4.688, 1.409], [1.507, 8.316, 4.754], [4.344, 4.865, 10.107], [10.314, 1.76, 6.077], [4.74, 9.904, 9.177], [10.705, 1.663, 1.763], [6.158, 7.375, 9.507], [8.234, 2.683, 1.748], [8.979, 0.554, 8.065], [2.121, 0.26, 0.326], [3.979, 3.64, 6.685], [5.927, 1.056, 2.842], [8.94, 0.093, 10.757], [6.709, 3.701, 3.989], [6.202, 8.254, 3.83], [9.49, 3.244, 4.152], [5.195, 5.768, 4.814], [5.226, 6.1, 2.057], [7.943, 3.783, 6.718], [5.56, 3.619, 1.753], [1.292, 3.32, 0.027], [3.38, 8.184, 10.694], [2.012, 4.432, 8.364], [2.292, 1.017, 6.776], [3.598, 8.256, 2.977], [5.034, 0.916, 6.824], [6.795, 9.861, 7.126], [0.435, 10.688, 4.616], [7.782, 5.63, 8.679], [8.833, 0.061, 3.17], [8.398, 3.031, 9.781], [1.655, 2.464, 4.642], [8.715, 7.702, 0.29]]}}, "structure_relaxed_by_dft": {"cubic_cell_side_angstrom": 10.791, "positions_angstrom": {"Al": [[2.357, 3.229, 3.231], [0.124, 3.208, 5.237], [1.515, 1.829, 0.902], [5.452, 5.004, 0.65], [8.569, 4.069, 8.277], [8.363, 3.969, 0.519], [3.357, 7.173, 6.957], [5.775, 7.357, 5.274], [0.984, 3.1, 9.167], [9.682, 9.087, 10.454], [1.923, 0.758, 5.092], [0.141, 8.093, 8.179], [9.608, 0.273, 1.636], [5.835, 0.078, 8.158], [7.702, 6.71, 10.155], [10.656, 0.827, 7.532], [5.061, 8.573, 10.284], [6.718, 2.543, 2.639], [3.152, 8.869, 4.539], [7.933, 3.109, 5.176], [5.325, 4.737, 3.323], [3.837, 4.179, 8.514], [6.312, 6.462, 7.954], [0.252, 5.615, 2.238], [0.788, 6.583, 5.167], [8.277, 1.202, 9.553], [9.994, 3.174, 2.437], [3.714, 1.96, 7.196], [9.393, 0.522, 4.805], [8.482, 9.707, 7.377], [5.189, 7.892, 2.384], [0.18, 9.206, 5.666], [3.799, 4.879, 5.476], [0.502, 5.138, 7.606]], "Ba": [[8.69, 8.133, 2.934], [4.738, 1.115, 0.546]], "La": [[2.129, 6.35, 10.095], [2.337, 10.236, 8.927], [5.966, 10.766, 4.834], [1.792, 9.005, 1.555]], "O": [[0.854, 4.062, 2.845], [6.887, 7.173, 6.528], [10.341, 9.469, 1.424], [3.709, 2.412, 8.897], [0.466, 9.906, 7.316], [10.34, 3.837, 8.308], [1.222, 6.678, 1.306], [2.524, 6.079, 5.801], [7.806, 1.369, 5.153], [0.344, 4.839, 5.886], [0.177, 6.391, 8.735], [3.285, 10.605, 4.502], [7.191, 5.276, 0.362], [2.798, 2.12, 2.04], [6.583, 1.029, 9.401], [5.776, 8.833, 1.059], [4.252, 8.221, 5.816], [2.246, 7.921, 8.014], [10.699, 7.542, 6.411], [9.181, 9.721, 5.709], [0.715, 1.418, 8.91], [10.622, 6.488, 3.683], [3.686, 4.157, 3.847], [0.595, 8.8, 9.877], [4.53, 5.993, 7.689], [9.195, 8.684, 8.627], [9.715, 4.689, 1.412], [1.511, 8.321, 4.756], [4.345, 4.883, 10.109], [10.324, 1.756, 6.076], [4.741, 9.917, 9.18], [10.715, 1.666, 1.76], [6.165, 7.39, 9.504], [8.238, 2.692, 1.748], [8.988, 0.551, 8.066], [2.122, 0.261, 0.33], [3.981, 3.646, 6.694], [5.921, 1.059, 2.853], [8.962, 0.094, 10.759], [6.713, 3.703, 3.993], [6.205, 8.259, 3.833], [9.492, 3.238, 4.154], [5.196, 5.771, 4.812], [5.23, 6.104, 2.067], [7.947, 3.775, 6.731], [5.562, 3.622, 1.755], [1.297, 3.33, 0.027], [3.385, 8.189, 10.694], [2.009, 4.437, 8.366], [2.292, 1.026, 6.794], [3.61, 8.294, 2.973], [5.041, 0.93, 6.835], [6.796, 9.863, 7.134], [0.436, 10.692, 4.618], [7.785, 5.634, 8.692], [8.85, 0.064, 3.171], [8.405, 3.036, 9.79], [1.654, 2.466, 4.655], [8.728, 7.709, 0.289]]}}, "run_times": ["melt and quench on the learned potential PET-MAD-S 1.6 (with VASP's single points, to correct its pressure), 6 runs (99 atoms): 3,097 to 8,888 s each on 4 vCPUs (AMD EPYC, Intel Xeon).", "r²SCAN+rVV10 relaxation in VASP, 6 runs (99 atoms): 203 to 1,528 s each on 16 vCPUs (AMD EPYC, Intel Xeon).", "r²SCAN response to a field in VASP, 4 runs (99 atoms): 711 to 1,739 s each on 16 vCPUs (AMD EPYC, Intel Xeon).", "r²SCAN+rVV10 force constants in VASP, 4 runs (99 atoms): 589 to 1,052 s each on 16 vCPUs (AMD EPYC, Intel Xeon).", "r²SCAN+rVV10 elastic constants in VASP, 6 runs (99 atoms): 736 to 960 s each on 16 vCPUs (AMD EPYC, Intel Xeon).", "HSE06 levels in VASP, 4 runs (99 atoms): 118 to 261 s each on 16 vCPUs (AMD EPYC, Intel Xeon).", "r²SCAN+U levels in VASP, 4 runs (99 atoms): 113 to 186 s each on 4 vCPUs (AMD EPYC, Intel Xeon).", "r²SCAN+U optical spectrum in VASP, 4 runs (99 atoms): 557 to 835 s each on 16 vCPUs (AMD EPYC)."]}